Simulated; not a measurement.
{"formula": "Sc5RhCu4", "space_group": "P4/mmm", "property": "optical response and colour of a metal", "method": {"name": "r²SCAN", "program": "dft", "known_error": "In our tests on 21 metals, its reflectance near 633 nm missed the measured one by 4 percentage points in the median, but by 19 to 28 in copper, TiN and AuAl₂, and in an earlier test by 38 in VN."}, "notes": ["The spectrum is that of independent particles, without local fields or spin–orbit coupling. The free electrons' damping isn't calculated, but taken as 0.1 eV. The transitions between bands are smeared by 0.1 eV, and their lifetimes, which would smooth peaks and dips, are left out.", "A reflectance is a flat surface's at normal incidence, and the colour is that of its mirror reflection in daylight. They and ε are means over polarisations. The film is free-standing and has that mean ε, and the sunlight is AM1.5G. The sphere is far smaller than the wavelength, and a value for a range is a mean over photon energy. The dip is the lowest clear local minimum from 390 to 750 nm, and its place is only rough.", "r²SCAN puts the filled d bands of Cu too high, so any transitions from them begin too low, in a true metal by some tenths of an eV.", "The lowest plasmon is taken as the first energy at which ε₁ rises through zero with an ε₂ under 2, or under 5 if that zero is sharp. The strongest peak of energy loss can lie far higher. Over 8 eV ε₁ often grazes zero, so the plasmon can be many eV wide, and another zero could have counted. Its energy hasn't been tested against measurement."], "values": {"unscreened_plasma_energy_of_free_electrons_eV": 4.88, "least_unscreened_plasma_energy_over_polarisations_eV": 4.39, "polarisation_of_plasmon_and_onset": "across c", "lowest_plasmon_eV": 12.81, "interband_onset_eV": null, "reflectance_percent": {"450 nm": 30, "550 nm": 37, "633 nm": 49, "650 nm": 51}, "permittivity_at_633_nm": {"ε1": -3.3, "ε2": 7.4}, "dip_in_reflectance": {"wavelength_nm": 460, "reflectance_percent": 29}, "interband_ε2": {"0.5 eV": 81, "0.75 eV": 26, "1 eV": 13, "1.25 eV": 11, "1.5 eV": 8.9, "2 eV": 7.0, "3 eV": 7.8, "5 eV": 9.0}, "plasmonic_quality_−ε1/ε2_at_633_nm": 0.45, "colour_CIELAB": {"L*": 69, "a*": 7, "b*": 12, "C*": 13}, "sunlight_absorbed_by_an_opaque_piece_percent": 41, "daylight_through_a_10_nm_film_percent": 51, "width_of_hyperbolic_range_eV": 0.0, "absorption_of_a_small_sphere_in_water_um2_per_um3": {"400 to 700 nm": 25, "700 to 1350 nm": 8.2}, "mean_interband_ε2_from_800_to_2500_nm": 22}, "structure": {"cell": {"a": 3.22, "c": 16.279}, "sites": [["Sc", "1a", 0, 0, 0], ["Sc", "2g", 0, 0, 0.2004], ["Sc", "2g", 0, 0, 0.4012], ["Rh", "1d", 0.5, 0.5, 0.5], ["Cu", "2h", 0.5, 0.5, 0.0987], ["Cu", "2h", 0.5, 0.5, 0.3008]], "relaxed_in": "r²SCAN", "starting_structure": "a calculated one from the Alexandria database"}, "ground_state": {"method": "r²SCAN", "program": "dft", "energy_above_hull_meV_per_atom": 5, "magnetic_order": "none"}, "notes_on_the_results": {"notes": ["The free electrons' plasma energy is 4.88 eV (5.1 across c and 4.4 along c). The plasmon is given for light polarised across c, where the crystal conducts best. That polarisation's ε₁ first rises through zero at 2.23 eV, but with an ε₂ of 6.6 that is too damped to count as a plasmon. The lowest zero that is sharp, or has little loss, is the plasmon at 12.81 eV.", "Up to 8 eV, the mean ε₂ of the transitions between bands has a local peak of 12 at 4.3 eV. For light polarised across c, the ε₂ of the transitions between bands is already over 1 at 0.3 eV, the lowest energy that is looked at, so no onset is given. A clear window, in which it stays under 1 just above the plasmon, is looked for only where the plasmon lies under 5 eV.", "At 633 nm, depending on the polarisation, it reflects 47% across c and 53% along c, a contrast of 7 points by the unrounded values.", "Between 0.5 and 5 eV, a small sphere of it in water absorbs with its most prominent peak at 2.07 eV, where its cross-section for each volume is 30 μm² per μm³ and ε is −1.5 + 6.6i for the polarisation that absorbs most. By 5 eV that cross-section has risen further, to 51. The sphere's plasmon needs ε₁ near −3.5 and a small ε₂.", "From 2.23 eV to 2.47 eV, ε₁ is negative for one polarisation and positive for another, and that is the widest of several such stretches. But to count as hyperbolic it has to be larger in size than ε₂ in both, and no such range is 0.05 eV wide. Within that stretch it comes nearest at 2.36 eV, where ε is 1.1 + 6.8i across c and −1.0 + 6.6i along c."]}, "run_times": {"this_property": ["r²SCAN single point with independent-particle optics (10 atoms, 392 k-points, 159 bands, k·p interpolation between the k-points): 98 s on 4 vCPUs (AMD EPYC)."]}}